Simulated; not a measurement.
{"formula": "Mo4Co2C", "space_group": "Fd-3m", "property": "magnetic moments under pressure", "method": {"name": "r²SCAN, from cells of slightly less and more volume with the shape and atoms relaxed, at 0 K", "program": "dft", "known_error": "In our tests of r²SCAN on three strongly magnetic metals, the net moment's fall with pressure was within 12% of the measured one in two of them, but three times too small in YFe₂, and in 29 crystals whose d ln m/d ln V was 1 or more, another meta-GGA found no magnetic order in half, and typically differed by a factor of two in the rest."}, "notes": ["The remaining notes are on the crystal's structure and ground state.", "r²SCAN puts the magnetic metals Cr, Fe and Co too low in energy beside many of their compounds, so one that has been made can seem unstable, most of all where that element is among its competing phases.", "r²SCAN can give a metal moments that are too large, or that the real one lacks, and can choose the wrong order."], "structure": {"origin_choice": 2, "cell": {"a": 11.242}, "sites": [["Mo", "16c", 0, 0, 0], ["Mo", "48f", 0.4353, 0.125, 0.125], ["Co", "32e", 0.2059, 0.2059, 0.2059], ["C", "16d", 0.5, 0.5, 0.5]], "relaxed_in": "r²SCAN", "starting_structure": "a calculated one from the Materials Project"}, "values": {"log_moment_slope_with_log_volume": 2.22, "hydrostatic_bulk_modulus_GPa": 284}, "ground_state": {"method": "r²SCAN", "program": "dft", "energy_above_hull_meV_per_atom": 47, "magnetic_order": "ferromagnetic"}, "notes_on_the_results": {"notes": ["With 2% less and more volume (steps of 0.02 in ln V), and the shape and atoms relaxed, in the same magnetic order, the pressure changes by +5.94 and −5.43 GPa, which is a bulk modulus of 284 GPa.", "The integral of the spin density's size, which is 0.39 μB per atom, changes by −4.43% when squeezed and by +4.47% when stretched, so d ln m/d ln V is 2.22. The net moment changes by −0.038 and +0.031 μB per formula unit."]}, "run_times": {"this_property": ["r²SCAN relaxation in a fixed cell, 3 runs (28 atoms, 7×7×7 k-mesh, spin-polarised, 3 steps): 40 to 48 s each on 16 vCPUs (AMD EPYC), summing to 2.2 min."]}}